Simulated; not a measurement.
{"formula": "Na2Ti2Sb2O", "space_group": "I4/mmm", "property": "relaxed structure and ground state", "method": {"name": "r²SCAN", "program": "dft", "spin_orbit_shift_from": {"band gap": "r²SCAN+SOC", "formation energy": "r²SCAN+SOC"}, "in_general": "The crystal is relaxed with density functional theory in a plane-wave PAW code, using r²SCAN, a meta-GGA functional, with spin. DFT starts from a learned potential's guess (PET-MAD or PET-OMat) where that lies near the starting structure, and from the starting structure too where the guess goes far. A few collinear magnetic orders are tried wherever a moment survives, and the relaxation keeps the starting symmetry unless such an order lowers it. All this is at 0 K, for perfectly ordered crystals, without zero-point energy, spin–orbit coupling, a Hubbard U or long-range dispersion forces.", "caveats": ["The ground state's runs didn't search the filling of the open d or f shell, so a state of lower energy, perhaps with a gap, may have been missed."]}, "caution": "Some of these results are doubtful; see the notes after them.", "structure": {"cell": {"a": 4.168, "c": 16.51}, "sites": [["Na", "4e", 0, 0, 0.181], ["Ti", "4c", 0, 0.5, 0], ["Sb", "4e", 0, 0, 0.3788], ["O", "2a", 0, 0, 0]], "relaxed_in": "r²SCAN", "starting_structure": "a measured one from the Crystallography Open Database", "before_relaxation": {"space_group": "I4/mmm", "cell": {"a": 4.153, "c": 16.56}, "sites": [["Na", "4e", 0, 0, 0.1812], ["Ti", "4c", 0, 0.5, 0], ["Sb", "4e", 0, 0, 0.3785], ["O", "2a", 0, 0, 0]]}}, "values": {"volume_Å3_per_atom": 20.48, "density_g_per_cm3": 4.65, "formation_energy_eV_per_atom": -1.255, "cohesive_energy_eV_per_atom": 4.03, "band_gap_eV": 0.0, "formation_energy_with_spin_orbit_eV_per_atom": -1.255, "band_gap_with_spin_orbit_eV": 0.0, "magnetic_order": "antiferromagnetic", "net_spin_moment_μB_per_formula_unit": 0.0, "largest_atomic_spin_moment_μB": 0.53}, "measured": ["Measured at an unlisted temperature: a = 4.153 Å and c = 16.560 Å (Ozawa et al., Journal of Solid State Chemistry 153, 275, 2000; COD 1521710). The relaxed volume is 0.4% larger. In the measured cell, the relaxed fractional coordinates put every atom within 0.01 Å of its measured place."], "notes_on_the_results": {"notes": ["Relaxed Na₂Ti₂Sb₂O: space group I4/mmm, 7 atoms in the primitive cell, 20.48 Å³ per atom, 4.65 g/cm³", "Neighbours: Na has 1 O at 2.99 Å and 5 Sb (4 at 3.11 and 1 at 3.27 Å). Ti has 2 O at 2.08 Å (180° apart), 4 Sb at 2.89 Å and 4 Ti at 2.95 Å. Sb has 4 Ti at 2.89 Å and 5 Na (4 at 3.11 and 1 at 3.27 Å). O has 4 Ti at 2.08 Å and 2 Na at 2.99 Å [OTi₄ square]. The shortest Na–Ti distance is 3.64 Å and Na–Na 3.72 Å.", "Formation energy: −1.255 eV per atom, from bcc Na (space group Im-3m), ω-Ti (space group P6/mmm, lower in r²SCAN than its usual form), rhombohedral Sb (space group R-3m) and O₂ molecules.", "Magnetism: antiferromagnetic, with no net moment. Spins are opposed in half of the Ti–Ti pairs at 2.95 Å and in half at 4.17 Å. The pairs that O bridges at over 140° are Ti–O–Ti at 4.17 Å (180°), all opposed. The moments within atomic spheres, whose radii are about 0.4 of each atom's shortest bond and so grow with it, are Ti ±0.53; Sb ±0.05 and 0.00 μB.", "This is the lowest state found from nine collinear starts. On the structure relaxed from parallel spins, rougher runs with fewer k-points give the states these energies in meV per Ti, by the share of Ti–Ti pairs that are opposed: this order (half at 2.95 Å, half at 4.17 Å and half at 8.25 Å), −18.3; none at 2.95 Å, none at 4.17 Å and all at 8.25 Å, −1.3; parallel, 0; all at 2.95 Å, none at 4.17 Å and none at 8.25 Å (0.2 μB on Ti), +10.5; half at 2.95 Å, all at 4.17 Å and none at 8.25 Å (0.4 μB on Ti), +32. With each relaxed and with the full k-points, this state lies 24 meV per Ti below parallel spins. The list leaves out further states, from −6.5 up.", "This order shifts atoms by up to 0.03 Å, which is averaged out in the structure above.", "Band gap (r²SCAN): none, as the valence and conduction bands overlap, by at least 0.28 eV. The density of states at the Fermi level, averaged over about 0.1 eV, is 0.14 per eV per atom.", "Band gap in r²SCAN, with spin–orbit coupling: none, as the valence and conduction bands overlap by at least 0.22 eV. Without it there is none, as they overlap by at least 0.28 eV. The two overlaps come from different k-points, so a change in them needn't all be the coupling's. The coupling raises the density of states at the Fermi level by 0.03 per eV per atom, to 0.17.", "Spin moments in μB with the coupling (and without it, on the same k-mesh), given without their signs, and started from the ground state's own along c: Ti 0.53 (0.53). Orbital moments aren't counted.", "In r²SCAN the coupling hardly changes the formation energy."]}, "run_times": {"this_calculation": ["r²SCAN single point, 8 runs: from 6 s (7 atoms, 243 k-points, light settings) to 20 s (14 atoms, 144 k-points, spin-polarised, light settings) on 4 vCPUs (AMD EPYC), summing to 1.8 min.", "r²SCAN single point, 8 runs (spin-polarised): from 9 s (14 atoms, 144 k-points, light settings) to 48 s (28 atoms, 144 k-points) on 16 vCPUs (AMD EPYC), summing to 2.4 min.", "r²SCAN relaxation, 3 runs (spin-polarised): from 10 s (7 atoms, 243 k-points, 5 steps) to 36 s (28 atoms, 75 k-points, 5 steps) on 16 vCPUs (AMD EPYC), summing to 72 s.", "r²SCAN single point with band energies, 3 runs (28 atoms, 144 k-points, spin-polarised): from 31 s (bands at 10 k-points) to 82 s (bands at 114 k-points) on 16 vCPUs (AMD EPYC), summing to 2.5 min.", "r²SCAN single point with density of states (28 atoms, 45 k-points, 360-point k-mesh for the density of states, spin-polarised): 56 s on 16 vCPUs (AMD EPYC).", "r²SCAN+SOC single point with density of states (28 atoms, 45 k-points, 360-point k-mesh for the density of states): 20 min on 16 vCPUs (AMD EPYC).", "r²SCAN+SOC single point with band energies (28 atoms, 45 k-points, bands at 13 k-points): 9.2 min on 16 vCPUs (AMD EPYC).", "Together these used 9.7 vCPU-hours."]}}